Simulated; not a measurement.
{"formula": "BiSeI", "space_group": "Pnma", "property": "relaxed structure and ground state", "method": {"name": "r²SCAN", "program": "dft", "spin_orbit_shift_from": {"band gap": "r²SCAN+SOC", "formation energy": "r²SCAN+SOC"}, "in_general": "The crystal is relaxed with density functional theory in a plane-wave PAW code, using r²SCAN, a meta-GGA functional, with spin. DFT starts from a learned potential's guess (PET-MAD or PET-OMat) where that lies near the starting structure, and from the starting structure too where the guess goes far. A few collinear magnetic orders are tried wherever a moment survives, and the relaxation keeps the starting symmetry unless such an order lowers it. All this is at 0 K, for perfectly ordered crystals, without zero-point energy, spin–orbit coupling, a Hubbard U or long-range dispersion forces."}, "structure": {"cell": {"a": 8.969, "b": 4.256, "c": 11.03}, "sites": [["Bi", "4c", 0.1145, 0.25, 0.1282], ["Se", "4c", 0.3309, 0.25, 0.4583], ["I", "4c", 0.0209, 0.25, 0.6807]], "relaxed_in": "r²SCAN", "starting_structure": "a measured one from the Crystallography Open Database", "before_relaxation": {"space_group": "Pnma", "cell": {"a": 8.697, "b": 4.221, "c": 10.574}, "sites": [["Bi", "4c", 0.1285, 0.25, 0.1275], ["Se", "4c", 0.3306, 0.25, 0.4485], ["I", "4c", 0.0149, 0.25, 0.6718]]}}, "values": {"volume_Å3_per_atom": 35.09, "density_g_per_cm3": 6.54, "formation_energy_eV_per_atom": -0.486, "cohesive_energy_eV_per_atom": 2.51, "band_gap_eV": 1.89, "least_direct_gap_eV": 1.9, "formation_energy_with_spin_orbit_eV_per_atom": -0.396, "band_gap_with_spin_orbit_eV": 1.08, "magnetic_order": "none"}, "measured": ["Measured at an unlisted temperature: a = 8.697 Å, b = 4.221 Å and c = 10.574 Å (Braun and DiSalvo, Acta Crystallographica C, 2000; COD 2010577). The relaxed volume is 8.5% larger. In the measured cell, the relaxed fractional coordinates put every atom within 0.13 Å of its measured place."], "notes_on_the_results": {"notes": ["Relaxed BiSeI: space group Pnma, 12 atoms in the primitive cell, 35.09 Å³ per atom, 6.54 g/cm³", "Neighbours: Bi has 3 Se (1 at 2.72 and 2 at 2.88 Å) and 2 I at 3.23 Å. Se has 3 Bi (1 at 2.72 and 2 at 2.88 Å). I has 2 Bi at 3.23 Å (82° apart).", "The strongest bonds, judged by their lengths, form chains, and the shortest contact between those is Se–I at 3.71 Å.", "Formation energy: −0.486 eV per atom, from rhombohedral Bi (space group R-3m), trigonal Se (space group P3_121) and solid I₂ (space group Cmce).", "Magnetism: no moments survive from a start with parallel spins.", "Band gap (r²SCAN): 1.89 eV, indirect, from a point near k = (0, 0, 0.41) to a point near k = (0.29, 0, 0.37). At their nearest, the two edges' k-points lie 0.21 Å⁻¹ apart. The least direct gap is 1.90 eV, at a point near k = (0.28, 0, 0.35). Here k is in the reciprocal axes of the conventional cell.", "Band gap in r²SCAN, with spin–orbit coupling: 1.08 eV, against 1.89 eV without it. With it the least direct gap is 1.16 eV.", "In r²SCAN the coupling raises the formation energy by 0.090 eV per atom, to −0.396."]}, "run_times": {"this_calculation": ["r²SCAN single point, 2 runs (12 atoms): 14 s (16 k-points) and 32 s (30 k-points, spin-polarised) on 4 vCPUs (AMD EPYC).", "r²SCAN relaxation (12 atoms, 30 k-points, 8 steps): 33 s on 4 vCPUs (AMD EPYC).", "r²SCAN relaxation (12 atoms, 108 k-points, 2 steps): 7 s on 16 vCPUs (AMD EPYC).", "r²SCAN single point with band energies (12 atoms, 24 k-points, bands at 64 k-points): 30 s on 16 vCPUs (AMD EPYC).", "r²SCAN single point with band energies, 4 runs (12 atoms, 24 k-points): from 13 s (bands at 10 k-points) to 37 s (bands at 27 k-points) on 4 vCPUs (AMD EPYC), summing to 1.7 min.", "r²SCAN+SOC single point with band energies, 2 runs (12 atoms, 16 k-points): 14 s (with a search for the band edges over many further k-points) and 18 s (bands at 17 k-points) on 16 vCPUs.", "Together these used 30 vCPU-minutes."]}}